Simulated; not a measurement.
{"subject": "Segregation of Ni in place of Si to the Σ11 (113)[1-10] symmetric tilt boundary of NiSi2 (fluorite)", "series": ["Guests in place of Si at the Σ11 (113)[1-10] symmetric tilt boundary of NiSi2 (fluorite), in which the guest changes", "Ni in place of Si at the grain boundaries of NiSi2 (fluorite), in which the boundary changes"], "method": "Plane-wave PAW r²SCAN, at a cutoff of 480 eV, with no spin–orbit coupling, zero-point energy or entropy. The periodic cell has 126 sites and one guest for every 0.72 nm² of the boundary, 8.5 Å from its images. Its size is fixed, and its second boundary, whose atoms are held, is 11.7 Å away. The learned potential PET-MAD proposed forms at the boundary from 41 starts. r²SCAN relaxed 5 of those forms, mostly the likeliest to be lowest. The perfect crystal, in a cell of 96 sites, was searched likewise. A guest beside a vacancy wasn't tried, and a large one may lie lower there. Relaxations ran to 0.015 eV/Å, looser than the program's default, on 5 k-points with a Gaussian smearing of 0.25 eV. Each energy is a single point on 35 k-points, at a smearing of 0.15 eV, with a search for lower electronic states, extrapolated to no smearing. In those the program solves a few k-points and interpolates to the rest, which isn't its default, and the search's trials take a coarser mesh. The other cells' meshes are about as dense. The other methods are such single points on r²SCAN's lowest structures, scaled to their own volume of NiSi2: PBEsol (360 eV, lengths × 1.0007) and RPBE (360 eV, lengths × 1.0174). Neighbours are an element's atoms up to 1.25 times as far as its nearest. A segregation energy is a form's energy less that of the guest's lowest form in the perfect crystal, so a negative one means that the boundary binds it. Whether the guest would dissolve or precipitate isn't tested.", "known_errors": "In our tests on 6 cases in conducting compounds, twice the area moved the lowest segregation energy by 0.03 eV on average (3% of the mean size, and at most 0.05 eV), and the change in the work of separation by 0.02 eV on average (2% of the mean size, and at most 0.03 eV). Harder searches on other potentials found a form over 0.05 eV lower, in the bulk or at the boundary, in 1 of 20 random cases, and on the faces in 1 of 20. The wider cells were of NiAl, RuAl and TiN, the searches were in those, ZrN and TaN, and neither had a silicide or an antisite. ", "lab_check": "Too few measurements could be compared to pass or fail our segregation energies in conducting compounds. Against the only one, a loosely measured free energy in NiAl, r²SCAN bound the guest too strongly, by 438% of the measured size.", "clean_boundary": {"method": "r²SCAN", "crystal": "fluorite", "sigma": 11, "disorientation_deg": 50.48, "energy_J_m2": 0.734, "excess_volume_A": 0.31, "work_of_separation_J_m2": 2.15, "roomiest_hole_radius_A": 2.31, "roomiest_hole_radius_in_the_bulk_A": 2.33, "repeat_in_coincidence_cells": 1, "found_by": "A search of 2,707 trials on interatomic potentials, ranked by the learned PET-MAD, varied the grains' slide, the boundary's number of atoms and its repeat, at the crystal's composition. r²SCAN relaxed the lowest candidates, and this is the lowest of those that ended soundly, or the simplest that ties with it."}, "in_the_perfect_crystal": [{"form": "in place of Si", "r²SCAN": {"site_without_the_guest": {"neighbours": "4 Ni at a mean 2.33 Å and 6 Si at a mean 2.69 Å", "Voronoi_volume_A3": 14.0}, "guest_to_neighbours_A": {"Ni": [2.49, 2.49, 2.5, 2.5], "Si": [2.53, 2.54, 2.54, 2.54, 2.54, 2.54]}, "guest_Voronoi_volume_A3": 13.4, "largest_move_of_the_host_A": 0.16, "guest_Bader_charge_e": -0.08}}], "at_the_boundary": [{"form": "in place of Si, on the plane", "such_places_per_nm2": 4.16, "r²SCAN": {"site_without_the_guest": {"neighbours": "3 Ni at a mean 2.38 Å and 4 Si at a mean 2.54 Å", "Voronoi_volume_A3": 14.8}, "guest_off_that_site_A": 0.38, "guest_to_neighbours_A": {"Si": [2.25, 2.34, 2.73, 2.74], "Ni": [2.56, 2.64, 2.64, 2.84, 2.84]}, "guest_Voronoi_volume_A3": 14.4, "largest_move_of_the_host_A": 0.5, "guest_Bader_charge_e": -0.04, "segregation_energy_eV": 0.24}}, {"form": "in place of Si, on the plane (the roomiest site)", "such_places_per_nm2": 4.16, "r²SCAN": {"site_without_the_guest": {"neighbours": "3 Ni at a mean 2.36 Å and 4 Si at a mean 2.48 Å", "Voronoi_volume_A3": 15.3}, "guest_off_that_site_A": 0.32, "guest_to_neighbours_A": {"Si": [2.28, 2.28, 2.29, 2.36], "Ni": [2.39, 2.4, 2.5]}, "guest_Voronoi_volume_A3": 14.4, "largest_move_of_the_host_A": 0.46, "guest_Bader_charge_e": -0.35, "segregation_energy_eV": 0.38}}, {"form": "in place of Si, 2.1 Å from the plane (the tightest site)", "such_places_per_nm2": 8.31, "r²SCAN": {"site_without_the_guest": {"neighbours": "4 Ni at a mean 2.35 Å and 6 Si at a mean 2.70 Å", "Voronoi_volume_A3": 14.1}, "guest_to_neighbours_A": {"Si": [2.31, 2.48, 2.49, 2.56, 2.6, 2.76], "Ni": [2.47, 2.52, 2.54, 2.55]}, "guest_Voronoi_volume_A3": 13.3, "largest_move_of_the_host_A": 0.25, "guest_Bader_charge_e": -0.12, "segregation_energy_eV": 0.52}}, {"form": "in place of Si, 1.3 Å from the plane", "such_places_per_nm2": 8.31, "r²SCAN": {"site_without_the_guest": {"neighbours": "4 Ni at a mean 2.37 Å and 6 Si at a mean 2.77 Å", "Voronoi_volume_A3": 14.8}, "guest_to_neighbours_A": {"Si": [2.3, 2.44, 2.44, 2.54, 2.57, 2.72], "Ni": [2.46, 2.51, 2.55, 2.56]}, "guest_Voronoi_volume_A3": 13.4, "largest_move_of_the_host_A": 1.23, "guest_Bader_charge_e": -0.17, "segregation_energy_eV": 0.66}}, {"form": "in place of Si, 3.1 Å from the plane", "such_places_per_nm2": 8.31, "r²SCAN": {"site_without_the_guest": {"neighbours": "4 Ni at a mean 2.32 Å and 5 Si at a mean 2.70 Å", "Voronoi_volume_A3": 14.5}, "guest_to_neighbours_A": {"Si": [2.32, 2.4, 2.43, 2.58, 2.69, 2.8], "Ni": [2.44, 2.52, 2.54, 2.6]}, "guest_Voronoi_volume_A3": 13.3, "largest_move_of_the_host_A": 1.23, "guest_Bader_charge_e": -0.15, "segregation_energy_eV": 0.73}}], "lowest_form": {"segregation_energy_eV": {"r²SCAN": 0.24, "PBEsol": 0.18, "RPBE": -0.01}, "agreement": "In r²SCAN and PBEsol the guest prefers the bulk. In RPBE the value is within 0.05 eV of zero. They span 0.25 eV, or 104% of the largest."}, "cohesion": {"method": "The cell is parted at the weakest cut that was found for the clean boundary (others may be as weak) by 13 Å of vacuum, with a dipole correction, and relaxed. The change in the work of separation is the guest's energy on the faces less that in its lowest form at the boundary (Rice and Wang's measure), so a positive one strengthens it and a negative one embrittles it. This is ideal brittle parting, with no plasticity, and it matters only as far as the guest gathers there. r²SCAN relaxed 4 of the potential's forms on the faces.", "lab_check": "Too few measurements could be compared to pass or fail our changes to cohesion in conducting compounds. r²SCAN had the right sign for 0 of 2 guests that mechanical tests find to strengthen NiAl's boundaries, or for 2 of 2 with the guest left where the cut finds it. No other compound was checked.", "with_the_guest_in_its_lowest_form_on_or_just_under_either_face": {"form": "1.3 Å beneath the outermost plane of a face that ends in Ni and Si, with one Si site left empty 2.4 Å away", "r²SCAN": {"site_without_the_guest": {"neighbours": "2 Ni at a mean 2.34 Å and 3 Si at a mean 2.60 Å"}, "guest_off_that_site_A": 2.38, "guest_to_neighbours_A": {"Si": [2.26, 2.32, 2.35, 2.42, 2.43, 2.46], "Ni": [2.58, 2.62, 2.63, 2.65, 2.76]}, "guest_Voronoi_volume_A3": 14.3, "largest_move_of_the_host_A": 0.17, "guest_Bader_charge_e": -0.27, "change_in_work_function_eV": -0.11, "segregation_energy_eV": 0.92}, "change_in_work_of_separation_eV_per_guest": {"r²SCAN": 0.67, "PBEsol": 0.49, "RPBE": 0.5}, "at_this_coverage": {"r²SCAN": {"J_m2": 0.15, "percent_of_the_clean_work": 6.9}}, "agreement": "The methods agree on the sign. In r²SCAN, PBEsol and RPBE it raises the work of separation of the boundary. They span 0.18 eV, or 27% of the largest."}, "with_the_guest_left_where_that_cut_finds_it": {"form": "in place of Si, 0.8 Å beneath the outermost plane of a face that ends in Ni and Si, though open to the vacuum", "r²SCAN": {"site_without_the_guest": {"neighbours": "3 Ni at a mean 2.43 Å and 5 Si at a mean 2.69 Å"}, "guest_to_neighbours_A": {"Si": [2.3, 2.39, 2.43, 2.5, 2.51], "Ni": [2.45, 2.45, 2.61]}, "largest_move_of_the_host_A": 0.63, "guest_Bader_charge_e": -0.23, "change_in_work_function_eV": -0.01, "segregation_energy_eV": 1.63}, "change_in_work_of_separation_eV_per_guest": {"r²SCAN": 1.39, "PBEsol": 1.19, "RPBE": 1.12}, "at_this_coverage": {"r²SCAN": {"J_m2": 0.31, "percent_of_the_clean_work": 14.4}}, "agreement": "The methods agree on the sign. In r²SCAN, PBEsol and RPBE it raises the work of this parting, which isn't the easiest. They span 0.27 eV, or 19% of the largest."}}, "structure": {"about": "The lowest form at the boundary, relaxed in r²SCAN, in Å, from the guest outwards. The boundary is normal to z.", "cell": [[5.713, -6.316, 0.0], [5.713, 6.316, 0.0], [0.0, 0.0, 23.364]], "atoms": "Ni 0.00 0.00 0.00; Si -1.52 1.66 0.00; Si 1.82 1.48 0.00; Ni -0.09 -2.56 0.00; Ni 1.64 0.51 2.00; Ni 1.64 0.51 -2.01; Si 1.71 -1.71 1.28; Si 1.71 -1.71 -1.28; Ni -2.07 0.51 1.87; Ni -2.07 0.51 -1.87; Si -1.95 -1.77 1.27; Si -1.95 -1.77 -1.28; Si -0.23 1.06 3.09; Si -0.23 1.06 -3.09; Si -3.48 0.02 0.00; Si 1.72 2.86 2.08; Si 1.72 2.86 -2.08; Si 3.94 0.04 -0.01; Si -0.19 -3.52 -2.11; Si -0.19 -3.52 2.10; Si -2.11 2.89 2.08; Si -2.10 2.89 -2.09; Si 1.68 -0.68 3.89; Si 1.68 -0.68 -3.89; Ni 1.79 3.99 0.00; Si -2.11 -0.65 3.84; Si -2.11 -0.64 -3.85; Ni -2.00 4.00 0.00; Ni -0.20 3.38 3.35; Ni 1.71 -2.95 3.33; Si -0.12 4.58 1.33; Ni 1.71 -2.94 -3.34; Ni -0.20 3.38 -3.36; Si -0.12 4.58 -1.33; Si 3.56 1.06 3.07; Si 3.56 1.06 -3.07; Si 0.30 -4.87 0.00; Ni -2.10 -2.90 3.33; Ni -2.10 -2.90 -3.33; Si -4.02 1.02 -3.01; Si -4.02 1.02 3.00; Si -0.20 -2.38 4.55; Si -0.20 -2.38 -4.56; Ni -0.23 -0.13 5.14; Ni -0.22 -0.13 -5.15; Si -0.20 2.19 5.36; Si -0.20 2.19 -5.37; Ni -0.30 -5.83 -1.97; Ni -0.30 -5.83 1.96; Si 1.70 3.95 4.55; Si 1.70 3.95 -4.56; Ni 3.58 -0.12 5.14; Ni 3.58 -0.11 -5.15; Si -2.11 3.94 4.56; Si -2.11 3.94 -4.57; Ni -4.02 -0.11 5.11; Ni -4.02 -0.11 -5.12; Si 1.68 0.45 6.33; Si 1.68 0.45 -6.33; Si -2.13 0.45 6.32; Si -2.13 0.45 -6.33; Si 3.61 2.20 5.34; Si 3.61 2.20 -5.35; Si -0.22 5.64 3.87; Si -0.22 5.64 -3.88; Si 1.70 -4.13 5.34; Si 1.71 -4.13 -5.35; Si -0.22 -1.31 7.11; Si -0.22 -1.31 -7.12; Ni 1.71 2.77 6.53; Ni 1.71 2.77 -6.54; Ni -2.11 2.76 6.54; Ni -2.11 2.77 -6.54; Ni -0.20 -3.55 6.53; Ni -0.20 -3.55 -6.54; Si 3.59 -1.30 7.11; Si 3.59 -1.30 -7.12; Si -4.03 -1.30 7.09; Si -4.03 -1.30 -7.10; Si -0.21 3.30 7.81; Si -0.21 3.30 -7.82; Ni 1.67 -0.75 8.33; Ni 1.67 -0.75 -8.34; Si 1.69 -3.02 7.81; Si 1.70 -3.02 -7.82; Si -0.22 -5.86 6.31; Si -0.21 -5.86 -6.32; Ni -2.14 -0.75 8.33; Ni -2.13 -0.75 -8.33; Si -2.11 -3.02 7.81; Si -2.11 -3.02 -7.82; Si 1.73 1.60 8.61; Si 1.73 1.60 -8.62; Si -2.08 1.60 8.62; Si -2.08 1.60 -8.62; Si -0.25 -0.21 9.59; Si -0.25 -0.21 -9.60; Si -0.17 -4.71 8.61; Si -0.17 -4.72 -8.62; Ni -0.15 2.12 9.74; Ni -0.15 2.12 -9.74; Ni -0.22 5.57 8.32; Ni -0.22 5.57 -8.33; Si 3.56 -0.21 9.59; Si 3.56 -0.21 -9.59; Si -4.06 -0.21 9.59; Si -4.06 -0.21 -9.60; Ni 3.66 2.12 9.74; Ni 3.66 2.12 -9.74; Si 1.56 -1.92 10.35; Si 1.56 -1.92 -10.36; Ni 1.76 -4.19 9.74; Ni 1.76 -4.19 -9.74; Si -2.24 -1.92 10.35; Si -2.24 -1.92 -10.36; Si -0.34 4.39 10.35; Si -0.34 4.39 -10.36; Si -0.82 1.11 11.68; Ni -0.36 -1.34 11.68; Si 1.12 2.61 11.68; Si 2.99 1.11 11.68; Ni 3.44 -1.34 11.68; Si -2.69 2.61 11.68; Si -0.78 -3.70 11.68; Ni -4.17 -1.34 11.68; Si -4.62 1.11 11.68"}, "run_times": ["relaxations with the learned potential PET-MAD, which propose the guest's sites, 3 runs (96 to 126 atoms): 65 to 176 s each on 16 vCPUs (AMD EPYC).", "r²SCAN relaxation, 18 runs (96 to 126 atoms): 52 to 914 s each on 8 vCPUs (AMD EPYC).", "r²SCAN single point, with a search for lower electronic states, in the DFT code (96 atoms): 416 s on 8 vCPUs (AMD EPYC).", "r²SCAN single point, with a search for lower electronic states, in the DFT code, 8 runs (96 to 126 atoms): 21 to 53 s each on one H200.", "PBEsol stresses of the perfect crystal, for its lattice, in the DFT code (3 atoms): 6 s on 16 vCPUs (AMD EPYC).", "PBEsol single point, with a search for lower electronic states, in the DFT code, 4 runs (96 to 126 atoms): 155 to 369 s each on 8 vCPUs (AMD EPYC).", "RPBE stresses of the perfect crystal, for its lattice, in the DFT code (3 atoms): 6 s on 16 vCPUs (AMD EPYC).", "RPBE single point, with a search for lower electronic states, in the DFT code, 4 runs (96 to 126 atoms): 207 to 366 s each on 8 vCPUs (AMD EPYC).", "r²SCAN single point, with a search for lower electronic states, in the DFT code, 2 runs (126 atoms): 29 to 47 s each on one H100.", "r²SCAN relaxation, in which at least one calculation stopped for want of memory: 823 s on 8 vCPUs (AMD EPYC).", "r²SCAN relaxation (126 atoms): 24 s on one H100.", "PBEsol single point, with a search for lower electronic states, in the DFT code, 2 runs (126 atoms): 23 to 24 s each on one H200.", "PBEsol single point, with a search for lower electronic states, in the DFT code (126 atoms): 24 s on one H100.", "RPBE single point, with a search for lower electronic states, in the DFT code, 2 runs (126 atoms): 23 to 24 s each on one H200.", "RPBE single point, with a search for lower electronic states, in the DFT code (126 atoms): 24 s on one H100."]}